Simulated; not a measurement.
{"formula": "Ag2AlBO4", "space_group": "I-4", "property": "second-order optical susceptibility", "method": {"name": "r²SCAN perturbation theory to third order, for the electrons at low frequency with the ions held", "program": "The DFT code, with our own scripts for the figures over directions", "known_error": "In our tests on CdTe, ZnGeP₂, GaAs and ZnO, whose gaps in r²SCAN are under 1.5 eV, the largest entries were 1.2, 1.2, 1.35 and 3.2 times those measured with infrared light (ZnO's by Zu et al., arXiv:2304.14532), and a smaller entry was far rougher."}, "notes": ["The response has local fields but no excitons, and keeps r²SCAN's own gap, which is about 1.3 eV on its k-mesh, though a mesh can miss the band edges.", "d is half of χ⁽²⁾, in Voigt's notation with x, y and z along a, b and c. Symmetry, and Kleinman's at low frequency, gives the entries that aren't listed, and all change sign in the inverted crystal.", "A powder's d is Kurtz and Perry's root mean square over orientations, which ignores phase matching. The largest d is a size, without its sign.", "Miller's ratio is the powder's d over the cube of the mean linear susceptibility.", "The remaining notes are on the crystal's structure and ground state.", "r²SCAN puts Cu's and Ag's filled d levels too high, so such a compound's gap is typically 0.8 to 1.5 eV too narrow, and can close."], "structure": {"cell": {"a": 4.837, "c": 7.427}, "sites": [["Ag", "2a", 0, 0, 0], ["Ag", "2c", 0, 0.5, 0.25], ["Al", "2b", 0, 0, 0.5], ["B", "2d", 0, 0.5, 0.75], ["O", "8g", 0.1141, 0.2762, 0.6354]], "relaxed_in": "r²SCAN", "starting_structure": "a calculated one from the Alexandria database"}, "values": {"powder_d_pm_per_V": 4.23, "largest_d_with_pump_and_harmonic_polarised_alike_pm_per_V": 5.78, "light_polarised_for_that_d": "at θ = 55° from z and φ = −39° from x", "d_pm_per_V": {"d14": -4.9, "d31": 1.01}, "refractive_indices_for_light_polarised": {"across c": 2.048, "along c": 2.027}, "miller_ratio_pm_per_V": 0.133}, "ground_state": {"method": "r²SCAN", "program": "dft", "energy_above_hull_meV_per_atom": 71, "magnetic_order": "none"}, "run_times": {"this_property": ["r²SCAN DFPT Raman tensors and χ⁽²⁾ with their ground state (8 atoms, 5×5×5 k-mesh, 6×6×6 k-mesh for the density and further k-points of its own for the field's response): 75 s on 16 vCPUs (AMD EPYC)."]}}